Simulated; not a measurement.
{"formula": "MnCoAl2", "space_group": "P4/mmm", "property": "plasma frequency and Fermi velocity", "method": {"name": "r²SCAN", "program": "The DFT code and BoltzTraP2 26.3.1", "known_error": "In our tests on 28 metals, its plasma frequencies missed the measured ones by 13% in the median and were mostly too high, most of all in the magnets Fe and FeSn, at 1.7 and 2.6 times the measured."}, "notes": ["BoltzTraP2 interpolated the bands from 360 irreducible k-points. The sums over the Fermi surface are at 300 K, without spin–orbit coupling. The plasma frequency is Drude's, unscreened. All electrons are taken to have one mean free path λ, which isn't calculated. Correlations that make electrons heavier are left out.", "These are the figures of the magnetic order that is given, and can change much with that order.", "The remaining notes are on the crystal's structure and ground state.", "r²SCAN puts the magnetic metals Cr, Fe and Co too low in energy beside many of their compounds, so one that has been made can seem unstable, most of all where that element is among its competing phases.", "r²SCAN can give a metal moments that are too large, or that the real one lacks, and can choose the wrong order."], "caution": "The crystal's structure or ground state is in some doubt; see the notes after the results.", "structure": {"cell": {"a": 2.801, "c": 6.32}, "sites": [["Mn", "1a", 0, 0, 0], ["Co", "1b", 0, 0, 0.5], ["Al", "2h", 0.5, 0.5, 0.2737]], "relaxed_in": "r²SCAN", "starting_structure": "a calculated one from the Materials Project"}, "values": {"plasma_frequency_eV": 4.77, "rms_fermi_velocity_1e5_m_per_s": 5.74, "resistivity_times_mean_free_path_1e-16_ohm_m2": 13.3, "lowest_plasma_frequency_eV": 4.14, "highest_plasma_frequency_eV": 5.82, "resistivity_times_mean_free_path_along_best_axis_1e-16_ohm_m2": 8.87, "resistivity_times_mean_free_path_along_worst_axis_1e-16_ohm_m2": 17.7, "spin_polarisation_of_current_percent": 27}, "ground_state": {"method": "r²SCAN", "program": "dft", "energy_above_hull_meV_per_atom": 20, "magnetic_order": "ferrimagnetic"}, "notes_on_the_results": {"notes": ["The plasma frequency is 4.14 eV in the ab plane and 5.82 along c, with a root mean square of 4.77.", "The resistivity times λ is 17.7 × 10⁻¹⁶ Ω m² in the ab plane and 8.87 along c, with a harmonic mean of 13.3.", "The mean plasma frequency is 3.80 eV for the majority spin and 2.88 eV for the minority spin, which add in squares. In these sums the two spins have 0.14 and 0.18 states per eV and atom, with root-mean-square velocities of 6.89 and 4.63 × 10⁵ m/s. With one relaxation time, the current's spin polarisation is 27%, in favour of the majority spin.", "The remaining notes are on the crystal's structure and ground state.", "Learned potentials relaxed some other structures of this formula and put them higher, and DFT didn't calculate them, so one may still be lower."]}, "run_times": {"this_property": ["r²SCAN single point with band energies (4 atoms, 4,046 k-points, bands at 147 k-points, spin-polarised): 21 s on 4 vCPUs (AMD EPYC).", "r²SCAN single point with band energies, 2 runs (4 atoms, 4,046 k-points, spin-polarised): 10 s (bands at 360 k-points) and 11 s (bands at 320 k-points) on 16 vCPUs (AMD EPYC).", "BoltzTraP2, band interpolation and Boltzmann transport, 2 runs (4 atoms, 8 bands): 16 s (360 irreducible k-points) and 19 s (147 irreducible k-points) on 4 vCPUs (Intel Xeon).", "Together these used 9.3 vCPU-minutes."]}}